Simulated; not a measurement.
{"formula": "Sc2RhPd", "space_group": "P4/mmm", "property": "relaxed structure and formation energy", "method": {"name": "r²SCAN", "program": "dft", "known_error": "On alloys and other crystals with few anions or none in our tests, it missed measured formation enthalpies by 0.05 eV per atom and volumes by 1.5% on average. Its competing phases and elements may have used one too. Put on one zero, their energies agreed within 0.13 meV per atom in nine of ten, but about one magnetic run in fifty ended in another state."}, "notes": ["A learned potential took the relaxation's first steps, and DFT finished it. No distortion of lower symmetry was looked for, except any that an order of spins or orbitals brings, so the crystal may be unstable against one.", "The hull is built from a list of measured and predicted phases of these elements, in the same method. Most of those were relaxed by a learned potential and then loosely by DFT, which in a few left the potential's cell as it was.", "In our tests the cohesive energies of 22 transition metals missed by 0.4 eV per atom on average, and a compound carries its elements' errors in proportion.", "The states at the Fermi level are averaged over about 0.1 eV.", "The formation energy is relative to hcp Sc (ferromagnetic in r²SCAN, unlike the real metal; the moments lower that metal by about 40 meV per Sc atom), fcc Rh and fcc Pd (ferromagnetic in r²SCAN, unlike the real metal; the moments lower that metal by about 10 meV per Pd atom)."], "caution": "Some of these results are doubtful; see the notes after them.", "values": {"formation_energy_eV_per_atom": -0.985, "energy_above_hull_meV_per_atom": 6, "cohesive_energy_eV_per_atom": 5.38, "band_gap_eV": 0.0, "states_at_fermi_level_per_eV_per_atom": 0.52, "unenhanced_sommerfeld_coefficient_mJ_per_K2_per_mol_of_atoms": 1.22, "density_g_per_cm3": 7.22, "volume_Å3_per_atom": 17.2, "magnetic_order": "none", "dimensions_of_bonding": 3, "is_polar": false, "nearest_neighbours_Å": {"Sc–Rh": 2.79, "Sc–Pd": 2.84}, "neighbours": {"Sc": "4 Rh at 2.79 Å, 4 Pd at 2.84 Å and 6 Sc (4 at 3.21, 1 at 3.25 and 1 at 3.42 Å)", "Rh": "8 Sc at 2.79 Å and 4 Rh at 3.21 Å", "Pd": "8 Sc at 2.84 Å and 4 Pd at 3.21 Å"}, "shortest_distances_of_other_pairs_Å": {"Rh–Pd": 3.34}, "lowest_mixture_of_other_formulas": [{"formula": "ScRh", "space_group": "Pm-3m", "share_of_atoms": 0.5, "formation_energy_eV_per_atom": -1.075, "structure_is_from": "the Materials Project"}, {"formula": "ScPd", "space_group": "Pm-3m", "share_of_atoms": 0.5, "formation_energy_eV_per_atom": -0.908, "structure_is_from": "the Materials Project"}], "energy_above_that_mixture_meV_per_atom": 6}, "structure": {"cell": {"a": 3.212, "c": 6.671}, "sites": [["Sc", "2g", 0, 0, 0.2433], ["Rh", "1c", 0.5, 0.5, 0], ["Pd", "1d", 0.5, 0.5, 0.5]], "relaxed_in": "r²SCAN", "before_relaxation": {"source": "a calculated one from the Alexandria database", "space_group": "P4/mmm", "cell": {"a": 3.25, "c": 6.622}, "sites": [["Sc", "2g", 0, 0, 0.2421], ["Rh", "1c", 0.5, 0.5, 0], ["Pd", "1d", 0.5, 0.5, 0.5]]}}, "notes_on_the_results": {"notes": ["Learned potentials relaxed some other structures of this formula and put them higher, and DFT didn't calculate them, so one may still be lower. The nearest is in space group Fm-3m, and is estimated to lie about 15 meV per atom higher.", "The relaxed crystal is itself among the listed phases, one from OQMD.", "No lower state came from starting with parallel or opposed spins."]}, "run_times": {"relaxation_and_ground_state": ["The learned potential PET-MAD, first guess at the structure, which DFT may not use (4 atoms): 10 s on 4 vCPUs (Intel Xeon).", "r²SCAN single point, 10 runs: from 6 s (4 atoms, 512 k-points, light settings) to 22 s (8 atoms, 256 k-points, spin-polarised, light settings) on 4 vCPUs (AMD EPYC), summing to 2.0 min.", "r²SCAN relaxation (4 atoms, 512 k-points, 5 steps): 11 s on 4 vCPUs (AMD EPYC).", "r²SCAN relaxation (4 atoms, 3,072 k-points, 5 steps): 11 s on 16 vCPUs (AMD EPYC).", "r²SCAN single point with band energies (4 atoms, 576 k-points, bands at 277 k-points): 14 s on 4 vCPUs (AMD EPYC).", "Together these used 13 vCPU-minutes."]}}